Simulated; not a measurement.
{"series": "A molecule breaks one of a surface atom's bonds (the etchant: HCl; the proton's relay: none; the surface: Si(100)-(2×1), with one Cl on each dimer atom; the site: 1; the atom's end groups: Cl₃; the atom's bonds to the solid: 1; the earlier steps: 2 × Cl₂; the kind of bond: one to the solid)", "what_changes": "the atom's replaced neighbours", "about": "These values are gathered from the members' own records, and the series may have further members that aren't given here. A pair of members is compared in the methods that have both. The methods disagree on it if two put it in opposite orders, each by more than any stated margin, and it's otherwise too close to tell if one is within that margin. Signs are counted likewise. A percentage is null where the mean size is within the margin. Agreement between methods doesn't show that they're right.", "quantities": [{"quantity": "the adsorption energy, in eV", "methods_and_checks": [{"for": ["1 Ge, bond to *Si (a back bond)"], "about": "Plane-wave PAW DFT on slabs in the DFT code, with no zero-point terms. A learned potential proposed the structures, r²SCAN+rVV10 converged them, and any other method is a single point on those. Where 17 saddles from the same search were set against experiments, mostly for small molecules on silicon and metals, r²SCAN+rVV10's energy from the gas was off by 0.38 eV on average (70% of their mean size), and too low in 16. Against seven measured activation energies of eliminations from silanes, halodisilanes and germanes in the gas, r²SCAN+rVV10 with zero-point terms was off by 0.18 eV on average (8%), and missed our mark on the changes between like reactions (0.28 eV off, or about 100% of their mean size). On those molecules ωB97M-V (7%) and CCSD(T) (5%) met our marks. The highest step of one atom's removal didn't predict the measured activation energies of eight whole etches of Si and SiO₂, and missed our mark. Three of those, all by halogens or their atoms, had a stage for which no path to a stable product was found, and the other five were off by 0.8 eV on average (about 80%). RPBE has no dispersion term, so can put a state that dispersion binds, as it does a large adsorbed molecule, far too high. The methods' agreement is therefore also counted without it. A value “on a cluster” is a hybrid's on the slab, corrected to the named method on a cluster that is cut from it, and so isn't independent of that hybrid's."}, {"for": ["2 Ge, bond to *Ge (a back bond)", "3 Ge, bond to *Ge (a back bond)", "none, bond to *Si (a back bond)"], "about": "Plane-wave PAW DFT on slabs in the DFT code, with no zero-point terms. A learned potential proposed the structures, r²SCAN+rVV10 converged them, and any other method is a single point on those. Where 17 saddles from the same search were set against experiments, mostly for small molecules on silicon and metals, r²SCAN+rVV10's energy from the gas was off by 0.38 eV on average (70% of their mean size), and too low in 16. Against seven measured activation energies of eliminations from silanes, halodisilanes and germanes in the gas, r²SCAN+rVV10 with zero-point terms was off by 0.18 eV on average (8%), and missed our mark on the changes between like reactions (0.28 eV off, or about 100% of their mean size). On those molecules ωB97M-V (7%) and CCSD(T) (5%) met our marks. The highest step of one atom's removal didn't predict the measured activation energies of eight whole etches of Si and SiO₂, and missed our mark. Three of those, all by halogens or their atoms, had a stage for which no path to a stable product was found, and the other five were off by 0.8 eV on average (about 80%). RPBE has no dispersion term, so can put a state that dispersion binds, as it does a large adsorbed molecule, far too high. The methods' agreement is therefore also counted without it."}], "members": [{"member": "1 Ge, bond to *Si (a back bond)", "note": "Its own record lists a doubt. Its path starts with one bond already parted, for which no saddle was located. Earlier steps left its group in a pit, and the value includes the relief of any strain there. Its layer is crowded, and the value includes that strain or its relief.", "r²SCAN+rVV10": -0.22, "HSE06-D3(BJ)": -0.23, "rev-vdW-DF2": -0.21, "RPBE": 0.04, "ωB97M-V on a cluster": -0.2}, {"member": "2 Ge, bond to *Ge (a back bond)", "note": "Its own record lists a doubt. Earlier steps left its group in a pit, and the value includes the relief of any strain there. Its layer is crowded, and the value includes that strain or its relief.", "r²SCAN+rVV10": -0.21, "HSE06-D3(BJ)": -0.23, "rev-vdW-DF2": -0.2, "RPBE": 0.05}, {"member": "3 Ge, bond to *Ge (a back bond)", "note": "Its own record lists a doubt. Earlier steps left its group in a pit, and the value includes the relief of any strain there. Its layer is crowded, and the value includes that strain or its relief. In its product one of the surface's halogens bridges two atoms.", "r²SCAN+rVV10": -0.21, "HSE06-D3(BJ)": -0.23, "rev-vdW-DF2": -0.2, "RPBE": 0.04}, {"member": "none, bond to *Si (a back bond)", "note": "Its own record lists a doubt. Earlier steps left its group in a pit, and the value includes the relief of any strain there. Its layer is crowded, and the value includes that strain or its relief.", "r²SCAN+rVV10": -0.21, "HSE06-D3(BJ)": -0.22, "rev-vdW-DF2": -0.19, "RPBE": 0.05, "ωB97M-V": -0.2}], "agreement": {"margin": 0.03, "all methods but RPBE and ωB97M-V on a cluster": {"on_each_member's_sign": {"agree": 4, "disagree": 0}, "on_each_pair's_order": {"agree": 0, "disagree": 0, "too_close_to_tell": 6}}, "all methods": {"on_each_member's_sign": {"agree": 0, "disagree": 4}, "on_each_pair's_order": {"agree": 0, "disagree": 0, "too_close_to_tell": 6}}, "HSE06-D3(BJ) against r²SCAN+rVV10": {"on_each_member's_sign": {"agree": 4, "disagree": 0}, "on_each_pair's_order": {"agree": 0, "disagree": 0, "too_close_to_tell": 6}, "mean_difference": -0.015, "mean_absolute_difference_as_percent_of_the_mean_size": 7.1, "mean_absolute_difference_in_changes_between_members_as_percent_of_their_mean_size": null}, "rev-vdW-DF2 against r²SCAN+rVV10": {"on_each_member's_sign": {"agree": 4, "disagree": 0}, "on_each_pair's_order": {"agree": 0, "disagree": 0, "too_close_to_tell": 6}, "mean_difference": 0.0125, "mean_absolute_difference_as_percent_of_the_mean_size": 5.9, "mean_absolute_difference_in_changes_between_members_as_percent_of_their_mean_size": null}, "RPBE against r²SCAN+rVV10": {"on_each_member's_sign": {"agree": 0, "disagree": 4}, "on_each_pair's_order": {"agree": 0, "disagree": 0, "too_close_to_tell": 6}, "mean_difference": 0.258, "mean_absolute_difference_as_percent_of_the_mean_size": 121.2, "mean_absolute_difference_in_changes_between_members_as_percent_of_their_mean_size": null}}}, {"quantity": "the reaction energy, in eV", "methods_and_checks": [{"for": ["1 Ge, bond to *Si (a back bond)"], "about": "Plane-wave PAW DFT on slabs in the DFT code, with no zero-point terms. A learned potential proposed the structures, r²SCAN+rVV10 converged them, and any other method is a single point on those. Where 17 saddles from the same search were set against experiments, mostly for small molecules on silicon and metals, r²SCAN+rVV10's energy from the gas was off by 0.38 eV on average (70% of their mean size), and too low in 16. Against seven measured activation energies of eliminations from silanes, halodisilanes and germanes in the gas, r²SCAN+rVV10 with zero-point terms was off by 0.18 eV on average (8%), and missed our mark on the changes between like reactions (0.28 eV off, or about 100% of their mean size). On those molecules ωB97M-V (7%) and CCSD(T) (5%) met our marks. The highest step of one atom's removal didn't predict the measured activation energies of eight whole etches of Si and SiO₂, and missed our mark. Three of those, all by halogens or their atoms, had a stage for which no path to a stable product was found, and the other five were off by 0.8 eV on average (about 80%). RPBE has no dispersion term, so can put a state that dispersion binds, as it does a large adsorbed molecule, far too high. The methods' agreement is therefore also counted without it. A value “on a cluster” is a hybrid's on the slab, corrected to the named method on a cluster that is cut from it, and so isn't independent of that hybrid's."}, {"for": ["2 Ge, bond to *Ge (a back bond)", "3 Ge, bond to *Ge (a back bond)", "none, bond to *Si (a back bond)"], "about": "Plane-wave PAW DFT on slabs in the DFT code, with no zero-point terms. A learned potential proposed the structures, r²SCAN+rVV10 converged them, and any other method is a single point on those. Where 17 saddles from the same search were set against experiments, mostly for small molecules on silicon and metals, r²SCAN+rVV10's energy from the gas was off by 0.38 eV on average (70% of their mean size), and too low in 16. Against seven measured activation energies of eliminations from silanes, halodisilanes and germanes in the gas, r²SCAN+rVV10 with zero-point terms was off by 0.18 eV on average (8%), and missed our mark on the changes between like reactions (0.28 eV off, or about 100% of their mean size). On those molecules ωB97M-V (7%) and CCSD(T) (5%) met our marks. The highest step of one atom's removal didn't predict the measured activation energies of eight whole etches of Si and SiO₂, and missed our mark. Three of those, all by halogens or their atoms, had a stage for which no path to a stable product was found, and the other five were off by 0.8 eV on average (about 80%). RPBE has no dispersion term, so can put a state that dispersion binds, as it does a large adsorbed molecule, far too high. The methods' agreement is therefore also counted without it."}], "members": [{"member": "1 Ge, bond to *Si (a back bond)", "note": "Its own record lists a doubt. Earlier steps left its group in a pit, and the value includes the relief of any strain there. Its layer is crowded, and the value includes that strain or its relief.", "r²SCAN+rVV10": -2.95, "HSE06-D3(BJ)": -2.64, "rev-vdW-DF2": -2.7, "RPBE": -4.3, "ωB97M-V on a cluster": -2.8}, {"member": "2 Ge, bond to *Ge (a back bond)", "note": "Its own record lists a doubt. Earlier steps left its group in a pit, and the value includes the relief of any strain there. Its layer is crowded, and the value includes that strain or its relief.", "r²SCAN+rVV10": -2.71, "HSE06-D3(BJ)": -2.42, "rev-vdW-DF2": -2.43, "RPBE": -4.0}, {"member": "3 Ge, bond to *Ge (a back bond)", "note": "Its own record lists a doubt. Earlier steps left its group in a pit, and the value includes the relief of any strain there. Its layer is crowded, and the value includes that strain or its relief. It's to the lowest product found.", "r²SCAN+rVV10": -2.63, "HSE06-D3(BJ)": -2.34, "rev-vdW-DF2": -2.34, "RPBE": -3.92}, {"member": "none, bond to *Si (a back bond)", "note": "Its own record lists a doubt. Earlier steps left its group in a pit, and the value includes the relief of any strain there. Its layer is crowded, and the value includes that strain or its relief.", "r²SCAN+rVV10": -2.99, "HSE06-D3(BJ)": -2.68, "rev-vdW-DF2": -2.74, "RPBE": -4.33, "ωB97M-V": -2.77}], "agreement": {"margin": 0.03, "all methods but RPBE and ωB97M-V on a cluster": {"on_each_member's_sign": {"agree": 4, "disagree": 0}, "on_each_pair's_order": {"agree": 6, "disagree": 0}}, "all methods": {"on_each_member's_sign": {"agree": 4, "disagree": 0}, "on_each_pair's_order": {"agree": 5, "disagree": 0, "too_close_to_tell": 1}}, "HSE06-D3(BJ) against r²SCAN+rVV10": {"on_each_member's_sign": {"agree": 4, "disagree": 0}, "on_each_pair's_order": {"agree": 6, "disagree": 0}, "mean_difference": 0.3, "mean_absolute_difference_as_percent_of_the_mean_size": 10.6, "mean_absolute_difference_in_changes_between_members_as_percent_of_their_mean_size": 6.1}, "rev-vdW-DF2 against r²SCAN+rVV10": {"on_each_member's_sign": {"agree": 4, "disagree": 0}, "on_each_pair's_order": {"agree": 6, "disagree": 0}, "mean_difference": 0.267, "mean_absolute_difference_as_percent_of_the_mean_size": 9.5, "mean_absolute_difference_in_changes_between_members_as_percent_of_their_mean_size": 11.4}, "RPBE against r²SCAN+rVV10": {"on_each_member's_sign": {"agree": 4, "disagree": 0}, "on_each_pair's_order": {"agree": 5, "disagree": 0, "too_close_to_tell": 1}, "mean_difference": -1.32, "mean_absolute_difference_as_percent_of_the_mean_size": 46.7, "mean_absolute_difference_in_changes_between_members_as_percent_of_their_mean_size": 17.4}}}]}